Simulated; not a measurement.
{"formula": "WB2", "space_group": "P6_3/mmc", "property": "lattice thermal conductivity", "of": {"temperature_K": 600}, "method": {"name": "the phonons' Boltzmann equation with three-phonon, four-phonon and isotope scattering but none by electrons, and wave-like tunnelling between branches, on forces from r²SCAN", "program": "The DFT code, phono3py 4.13 and FourPhonon 1.3, with our own scripts for the force constants", "known_error": "In our test on six metals, against the lattice's part in published calculations that have the electrons' scattering, three came within 15% and three were about 2 to 4 times too high, and four carbides and nitrides that we checked for their high values were 4 to 9 times too high."}, "notes": ["The conductivity is a mean over directions, for the perfect lattice as it is at 0 K, whether or not that survives to this temperature.", "The force constants were fitted to the forces in 62 randomly displaced supercells, without the long-range forces of Born charges, which need a gap.", "In r²SCAN the crystal has no gap, or one of under 0.1 eV. Heat that electrons carry, which is most of a good metal's, is left out, and so is their scattering of phonons. In our test, InAs, InSb and black phosphorus, whose calculated gaps are under 0.1 eV, came within 13% of their measured conductivities. Cu, TiC and θ-TaN came within 15% of the lattice's part in published calculations that have that scattering, but W was 4 times as high. Al was about 2 to 3.5 times as high as published even without it. TiN, HfN, TaC and NbC, which were checked for their high values, were 4 to 9 times as high as published lattice parts.", "The strongest bonds set the cubic forces' share, which says little of a loosely held atom.", "The carriers' medians are weighted by the heat that each mode carries, and that of the free path needn't be the product of the other two. These medians follow whichever modes still carry the heat, so more scattering can raise them.", "Branches are counted from the lowest at each wavevector.", "The phonons' mesh has 675 wavevectors, and a listed mode's share of the heat is that of all its equivalent wavevectors together. The modes nearest Γ also stand for the longer waves that the mesh misses, so their shares, and those of the lowest frequencies, depend on the mesh.", "Tunnelling between branches is in the conductivity, and is left out of the shares of the heat and of the medians. Tunnelling isn't calculated again for any figure in grains, with one isotope or without four-phonon scattering.", "The grains' walls are taken to scatter every phonon.", "The heat capacity and the diffusivity too are the vibrations' alone.", "The supercells' electrons are smeared by 0.2 eV, which weakens any anomaly that comes from the Fermi surface.", "Wavevectors q are in the reciprocal axes of the conventional cell.", "The values leave out spin–orbit coupling.", "The remaining notes are on the crystal's structure and ground state.", "A real form can lie above another if it is made at high pressure or temperature. DFT can also misrank two forms, as r²SCAN puts rutile above anatase, and hcp Co above bcc."], "values": {"conductivity_W_per_m_K": 27, "conductivity_by_axis_W_per_m_K": {"a": 31, "b": 31, "c": 19}, "isotopically_pure_conductivity_W_per_m_K": 29, "conductivity_in_100_nm_grains_W_per_m_K": 15, "lattice_thermal_diffusivity_mm2_per_s": 6.8, "isochoric_heat_capacity_MJ_per_m3_K": 3.98, "heat_carriers": {"median_free_path_nm": 76, "median_speed_km_per_s": 3.3, "median_lifetime_ps": 23, "percent_of_heat_capacity_that_carries_half_the_heat": 1.7}, "frequency_below_which_heat_is_carried_cm-1": {"50%": 111, "90%": 187}, "percent_of_heat_by_frequency_cm-1": {"0 to 100": 40, "100 to 200": 51, "200 to 300": 0, "300 to 400": 0, "400 to 500": 3, "500 to 600": 4, "over 600": 2}, "percent_of_heat_by_branch": {"1": 14, "2": 16, "3": 19, "4": 10, "5": 13, "6": 6, "7 to 36": 22}, "modes_that_carry_the_most_heat": [{"branch": 3, "at": "q = (1/15, 0, 0)", "equivalent_wavevectors": 6, "frequency_cm-1": 59, "speed_km_per_s": 6.6, "lifetime_ps": 68, "percent_of_heat": 6.7}, {"branch": 5, "at": "q = (1/15, 0, 1/3)", "equivalent_wavevectors": 12, "frequency_cm-1": 83, "speed_km_per_s": 6.4, "lifetime_ps": 26, "percent_of_heat": 4.3}, {"branch": 5, "at": "q = (1/15, 1/15, 1/3)", "equivalent_wavevectors": 12, "frequency_cm-1": 111, "speed_km_per_s": 5.3, "lifetime_ps": 36, "percent_of_heat": 3.3}, {"branch": 3, "at": "q = (1/15, 1/15, 0)", "equivalent_wavevectors": 6, "frequency_cm-1": 97, "speed_km_per_s": 5.4, "lifetime_ps": 45, "percent_of_heat": 2.3}, {"branch": 5, "at": "q = (2/15, 0, 1/3)", "equivalent_wavevectors": 12, "frequency_cm-1": 121, "speed_km_per_s": 4.9, "lifetime_ps": 30, "percent_of_heat": 2.2}, {"branch": 1, "at": "q = (1/15, 0, 0)", "equivalent_wavevectors": 6, "frequency_cm-1": 37, "speed_km_per_s": 4.2, "lifetime_ps": 52, "percent_of_heat": 2.1}, {"branch": 2, "at": "q = (2/15, 1/15, 1/3)", "equivalent_wavevectors": 24, "frequency_cm-1": 97, "speed_km_per_s": 3.4, "lifetime_ps": 32, "percent_of_heat": 2.1}, {"branch": 1, "at": "q = (1/15, 0, 1/3)", "equivalent_wavevectors": 12, "frequency_cm-1": 48, "speed_km_per_s": 4.0, "lifetime_ps": 29, "percent_of_heat": 1.9}], "heat_capacity_weighted_anharmonic_linewidth_percent_of_frequency": 0.83, "cubic_forces_at_classical_thermal_displacements_percent_of_harmonic": 18, "four_phonon_percent_of_heat_carrying_phonons_scattering": 6, "tunnelling_percent_of_conductivity": 1}, "structure": {"cell": {"a": 3.01, "c": 13.971}, "sites": [["W", "4f", "1/3", "2/3", 0.6354], ["B", "2b", 0, 0, 0.25], ["B", "2c", "1/3", "2/3", 0.25], ["B", "4f", "1/3", "2/3", 0.0232]], "relaxed_in": "r²SCAN", "starting_structure": "a measured one from the Crystallography Open Database"}, "ground_state": {"method": "r²SCAN", "program": "dft", "energy_above_hull_meV_per_atom": 34, "magnetic_order": "none"}, "notes_on_the_results": {"notes": ["The conductivity would be 8% higher without four-phonon scattering, and 5% lower in the relaxation-time approximation.", "Our own correction for the longest sound waves, which phono3py's mesh samples poorly, gives 9% of the conductivity.", "A separate calculation of its harmonic spectrum, by frozen waves, found no imaginary mode at its own wavevectors.", "The remaining notes are on the crystal's structure and ground state.", "The crystal lies 34 meV per atom above another structure of this formula, one from our own calculations in space group P6_3/mmc too but with its atoms arranged differently."]}, "run_times": {"this_property": ["Drawing of randomly displaced supercells: 1 s on 4 vCPUs (Intel Xeon).", "r²SCAN single point, 66 runs: from 10 s (36 atoms, 50 k-points) to 58 s (60 atoms, 105 k-points) on 16 vCPUs, summing to 21 min.", "phono3py and FourPhonon, phonon Boltzmann transport with three-phonon scattering and randomly sampled four-phonon processes, after a fit of force constants to given forces (12 atoms, 675 three-phonon q-points): 2.0 min on 16 vCPUs (AMD EPYC).", "Together these used 6.1 vCPU-hours."]}}